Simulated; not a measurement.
{"formula": "SrCuScTe3", "space_group": "P2_1/m", "property": "band gap", "method": {"name": "HSE06, without phonons or spin–orbit coupling, but for the values that name the coupling", "program": "dft", "known_error": "In our tests on 80 compounds of Cu or Ag, HSE06 missed the measured gap by 0.35 eV on average, and was usually too narrow."}, "notes": ["The change that spin–orbit coupling makes to the gap is from HSE06 made self-consistent with it."], "caution": "The crystal's structure or ground state is in some doubt; see the notes after the results.", "structure": {"cell": {"a": 8.759, "b": 4.228, "c": 9.541, "beta": 104.68}, "sites": [["Sr", "2e", 0.1926, 0.25, 0.2509], ["Cu", "2e", 0.0727, 0.25, 0.578], ["Sc", "2e", 0.675, 0.25, 0.1607], ["Te", "2e", 0.104, 0.25, 0.8647], ["Te", "2e", 0.5575, 0.25, 0.8408], ["Te", "2e", 0.7626, 0.25, 0.472]], "relaxed_in": "r²SCAN+rVV10", "starting_structure": "a calculated one from the Open Quantum Materials Database"}, "values": {"band_gap_eV": 0.84, "gap_type": "direct", "valence_top_at": "Γ", "conduction_bottom_at": "Γ", "least_direct_gap_eV": 0.84, "band_gap_with_spin_orbit_eV": 0.68, "least_direct_gap_with_spin_orbit_eV": 0.68}, "ground_state": {"method": "r²SCAN+rVV10", "program": "dft", "energy_above_hull_meV_per_atom": 0, "band_gap_eV": 0.36, "band_gap_with_spin_orbit_eV": 0.26, "magnetic_order": "none"}, "notes_on_the_results": {"notes": ["The coupling changes the ground state's gap by at most a third, and on average narrows its direct gaps by under a third of the least one, so the bands are taken not to be inverted by it.", "The remaining notes are on the crystal's structure and ground state.", "The crystal's relaxation moved far from the starting structure."]}, "run_times": {"this_property": ["HSE06 single point with band energies, 3 runs (12 atoms): from 19 s (12 k-points, bands at 4 k-points) to 36 s (48 k-points, bands at 3 k-points) on 16 vCPUs (AMD EPYC), summing to 84 s.", "HSE06 single point, 3 runs (12 atoms): from 11 s (12 k-points) to 30 s (48 k-points) on 16 vCPUs (AMD EPYC), summing to 63 s.", "HSE06+SOC single point with band energies, 2 runs (12 atoms, 30 k-points): 1.9 min (bands at 1 k-point) and 2.4 min (bands at 6 k-points) on 32 vCPUs (AMD EPYC).", "Together these used 3.0 vCPU-hours."]}}